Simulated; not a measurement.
{"formula": "SrMg12", "space_group": "I4/mmm", "property": "electric field gradients and quadrupole couplings", "method": {"name": "r²SCAN", "program": "dft", "known_error": "In our tests on 74 crystals, 83 quadrupole couplings of various elements lay typically 10% from the measured ones, and within 25% four times in five, though small ones can be far off."}, "notes": ["The gradients are for atoms at rest. Vzz is the tensor's principal value of largest size. A coupling is the size of eQVzz/h, for the isotope's tabulated quadrupole moment Q (Stone, IAEA, INDC(NDS)-0833, 2021). A site's number counts its element's sites in the structure's order."], "caution": "Some of these results are doubtful; see the notes after them.", "values": {"sites": {"Sr": {"Vzz_1e21_V_per_m2": 0.62, "asymmetry": 0.0, "isotope": "87Sr", "quadrupole_coupling_size_MHz": 4.56, "highest_NQR_line_MHz": 0.76}, "Mg1": {"Vzz_1e21_V_per_m2": -0.43, "asymmetry": 0.25, "Vzz_axis": "at 30° to its shortest bond (to Mg)", "isotope": "25Mg", "quadrupole_coupling_size_MHz": 2.05, "highest_NQR_line_MHz": 0.606}, "Mg2": {"Vzz_1e21_V_per_m2": 0.35, "asymmetry": 0.08, "Vzz_axis": "along c", "isotope": "25Mg", "quadrupole_coupling_size_MHz": 1.66, "highest_NQR_line_MHz": 0.498}, "Mg3": {"Vzz_1e21_V_per_m2": -0.6, "asymmetry": 0.71, "Vzz_axis": "at right angles to c", "isotope": "25Mg", "quadrupole_coupling_size_MHz": 2.9, "highest_NQR_line_MHz": 0.805}}}, "structure": {"cell": {"a": 10.445, "c": 5.934}, "sites": [["Sr", "2a", 0, 0, 0], ["Mg", "8f", 0.25, 0.25, 0.25], ["Mg", "8i", 0.3547, 0, 0], ["Mg", "8j", 0.2818, 0.5, 0]], "relaxed_in": "r²SCAN", "starting_structure": "a calculated one from the Alexandria database"}, "ground_state": {"method": "r²SCAN", "program": "dft", "energy_above_hull_meV_per_atom": 6, "magnetic_order": "none"}, "notes_on_the_results": {"notes": ["At Mg1, a coarser mesh of k-points changes the gradient by 6%.", "At Sr, a coarser mesh of k-points may change the gradient by up to a quarter, or by 0.04 × 10²¹ V/m² where it is small."]}, "run_times": {"this_property": ["r²SCAN single point with electric field gradients (13 atoms, 648 k-points): 9 s on 16 vCPUs (AMD EPYC).", "r²SCAN single point with electric field gradients (13 atoms, 320 k-points): 18 s on 4 vCPUs (AMD EPYC).", "Together these used 3.6 vCPU-minutes."]}}